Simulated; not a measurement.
{"formula": "SiSe", "space_group": "C2", "property": "electric field gradients and quadrupole couplings", "method": {"name": "r²SCAN+rVV10", "program": "dft", "known_error": "In our tests on 74 crystals, 83 quadrupole couplings of various elements lay typically 10% from the measured ones, and within 25% four times in five, though small ones can be far off."}, "notes": ["The gradients are for atoms at rest. Vzz is the tensor's principal value of largest size.", "The remaining notes are on the crystal's structure and ground state.", "The crystal's structure is within 0.1 Å of space group C2/m."], "caution": "Some of these results are doubtful; see the notes after them.", "structure": {"cell": {"a": 8.399, "b": 3.98, "c": 6.714, "beta": 110.86}, "sites": [["Si", "4c", 0.1737, 0, 0.4998], ["Se", "4c", 0.0811, 0.9877, 0.7845]], "relaxed_in": "r²SCAN+rVV10", "starting_structure": "a calculated one from the Alexandria database"}, "values": {"sites": {"Si": {"Vzz_1e21_V_per_m2": -3.76, "asymmetry": 0.72}, "Se": {"Vzz_1e21_V_per_m2": -35.6, "asymmetry": 0.22, "Vzz_axis": "along b"}}}, "ground_state": {"method": "r²SCAN+rVV10", "program": "dft", "energy_above_hull_meV_per_atom": 99, "magnetic_order": "none"}, "notes_on_the_results": {"notes": ["By Löwdin's projections, Se's p orbital along the axis of Vzz holds 1.79 electrons, and the two across it 1.32 each on average. These counts move charge from anions to cations, so they compare only between sites with like neighbours, and to about 0.03 electron. In our tests such counts followed large changes of a gradient, but not always those of about 10%.", "At Si, a coarser mesh of k-points may change the gradient by up to a quarter, or by 0.04 × 10²¹ V/m² where it is small.", "The remaining notes are on the crystal's structure and ground state.", "The crystal's relaxation began in space group P1 with 4 atoms in the primitive cell, and ended within 0.03 Å of the higher symmetry of space group C2.", "The ground state's bands, in r²SCAN+rVV10, touch or overlap only slightly, and that functional can close a real gap."]}, "run_times": {"this_property": ["r²SCAN+rVV10 single point with electric field gradients, 2 runs (4 atoms): 42 s (3,960 k-points) and 95 s (10,080 k-points) on 16 vCPUs (AMD EPYC).", "r²SCAN+rVV10 single point (4 atoms, 2,100 k-points): 33 s on 16 vCPUs (AMD EPYC).", "Together these used 45 vCPU-minutes."]}}